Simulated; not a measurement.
{"formula": "Cs3La3CeS8", "space_group": "R-3m", "property": "effective masses", "method": {"name": "r²SCAN+rVV10 without spin–orbit coupling or phonons, as the bare bands' conductivity masses, averaged over each edge's carriers at 300 K", "program": "The DFT code and BoltzTraP2 26.3.1"}, "notes": ["A carrier's mass is the harmonic mean over directions.", "The distance to the next band is the least at one k-point, among the states within 0.1 eV of the edge.", "A density-of-states mass gives the effective density of states at 300 K, and can lie under the conductivity mass where a band isn't parabolic.", "Values are capped at 50 mₑ. A heavier mass is only rough, and the interpolation's noise can make it far too light.", "Coordinates of k are in the reciprocal axes of the conventional cell.", "The remaining notes are on the crystal's structure and ground state.", "r²SCAN leaves the 4f electron of trivalent Ce at the Fermi level, which can make an insulator a metal. A partly filled 4f shell has several states in r²SCAN, and a calculation can end in one that is up to 0.1 eV per atom above the lowest.", "The gap in r²SCAN+rVV10 is typically 20 to 30% too narrow, by our tests."], "caution": "Some of these results are doubtful; see the notes after them.", "structure": {"cell": {"a": 8.499, "c": 24.327}, "sites": [["Cs", "9d", 0.5, 0, 0.5], ["La", "9e", 0.5, 0, 0], ["Ce", "3a", 0, 0, 0], ["S", "6c", 0, 0, 0.2708], ["S", "18h", 0.1584, 0.8416, 0.0599]], "relaxed_in": "r²SCAN+rVV10", "starting_structure": "a calculated one from the Alexandria database"}, "values": {"electron_mass_mₑ": "over 50", "electron_masses_by_direction_mₑ": {"in the ab plane": "over 50", "along c": "over 50"}, "electron_density_of_states_mass_mₑ": 27, "effective_density_of_conduction_states_at_300_K_per_cm3": 3.6e+21, "conduction_bottom_at": "zone-boundary point k = (0, 0, 1.5)", "distance_to_the_next_conduction_band_eV": 0.15, "hole_mass_mₑ": 1.6, "hole_masses_by_direction_mₑ": {"in the ab plane": 1.4, "along c": 1.9}, "hole_density_of_states_mass_mₑ": 3.2, "effective_density_of_valence_states_at_300_K_per_cm3": 1.5e+20, "valence_top_at": "zone-boundary point k = (0, 0.5, 1)", "distance_to_the_next_valence_band_eV": 0.0}, "ground_state": {"method": "r²SCAN+rVV10", "program": "dft", "energy_above_hull_meV_per_atom": 29, "magnetic_order": "none"}, "notes_on_the_results": {"notes": ["The conduction band comes within 0.02 eV of its bottom at the zone-boundary point k = (0, 0.5, 1) too.", "Electrons, whose edge lies at the zone-boundary point k = (0, 0, 1.5): 3300 mₑ in the ab plane and 1900 along c, with a harmonic mean of 2700. Their band comes within 0.02 eV of that edge at the zone-boundary point k = (0, 0.5, 1), where the gap counts as direct. Their density-of-states mass, with all bands and valleys, is 27.2 mₑ. At the edge's own wavevector, the next band lies 0.19 eV higher. Among the states within 0.1 eV of the edge, that vertical distance falls to about 0.15 eV.", "HSE06 puts a band edge in another valley, so the masses may differ from these.", "The conduction band may be cerium's 4f, which r²SCAN misplaces.", "The remaining notes are on the crystal's structure and ground state.", "Its Ce comes out tetravalent, with no moment, which is doubtful in a compound without N, O, F or Cl: in our tests Ce was trivalent in all 30 such compounds that had a gap and a measured structure, though most of their formulas ask for that. So the real crystal, if it exists, may have moments on Ce, and then a narrower gap or none, whatever the method's usual error."], "on_the_method": {"known_error": "We have no test on bands as narrow as its electrons', whose masses depend strongly on the functional, and whose real carriers often hop as small polarons."}}, "run_times": {"this_property": ["r²SCAN+rVV10 single point with band energies, 5 runs (15 atoms, 25 k-points): from 8 s (bands at 17 k-points) to 42 s (bands at 320 k-points) on 16 vCPUs (AMD EPYC), summing to 2.3 min.", "r²SCAN+rVV10 single point with band energies (15 atoms, 25 k-points, bands at 1 k-point): 11 s on 4 vCPUs (AMD EPYC).", "BoltzTraP2, band interpolation and Boltzmann transport (15 atoms, 16 bands, 349 irreducible k-points): 5 s on 4 vCPUs (AMD EPYC).", "Together these used 38 vCPU-minutes."]}}